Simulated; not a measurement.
{"series": "Core levels of the products of the adsorption of compounds of Ga on Ir(111), with a quarter layer of O in fcc hollows (2×2)", "what_changes": "the ligands", "about": "These values are gathered from the members' own records, and the series may have further members that aren't given here. A pair of members is compared in the methods that have both. The methods disagree on it if two put it in opposite orders, each by more than any stated margin, and it's otherwise too close to tell if one is within that margin. Signs are counted likewise. A percentage is null where the mean size is within the margin. Agreement between methods doesn't show that they're right.", "quantities": [{"quantity": "Ga 2p3/2 binding energy from the Fermi level, in eV", "methods_and_checks": ["Plane-wave PAW DFT in VASP 6.6.1, as the difference of total energies with and without a core hole, corrected on a surface for the hole's periodic images. Each functional takes the same structure, which r²SCAN+rVV10 in our DFT code relaxed, mostly from a learned potential's proposal. Each element's binding energies are tied to one measured line, so the functionals' agreement on their size shows little, and it's their changes between members that test them. The runs have a frozen core, and on our test molecules r²SCAN's 2p shifts of Al, Si, P and S were on average 6 to 7% larger than all-electron PySCF's, by up to 0.6 eV, and some metals' were off by as large a share or more. A small shift whose initial- and final-state parts nearly cancel can be off by a larger one. A member with unlike atoms of an element gives the sort that its note names. Unless the quantity names an element, that atom can be of another element from one member to the next, as the one that binds comes first. Outside metals each face has its own zero, its vacuum level, so a change of binding energy between faces includes that of their potentials, and spectra wouldn't show it as it stands. Members can differ in their site and coverage, and their own records have the known errors."], "members": [{"member": "GaCl3", "note": "2p3/2 of Ga in Cl2Ga, bonded to 2 Cl, and to 2 Ir of the surface; its sort is unchecked against measurements", "r²SCAN": 1116.78, "RPBE": 1116.74, "PBEsol": 1116.7}, {"member": "GaMe3", "note": "2p3/2 of Ga in CH3Ga, bonded to C, and to 3 Ir of the surface; its sort is unchecked against measurements", "r²SCAN": 1116.42, "RPBE": 1116.43, "PBEsol": 1116.4}, {"member": "GaEt3", "note": "2p3/2 of Ga in C2H5Ga, bonded to C, and to O and 2 Ir of the surface; its sort is unchecked against measurements", "r²SCAN": 1116.08, "RPBE": 1116.09, "PBEsol": 1116.06}], "agreement": {"margin": 0.1, "all methods": {"on_each_member's_sign": {"agree": 3, "disagree": 0}, "on_each_pair's_order": {"agree": 3, "disagree": 0}}, "RPBE against r²SCAN": {"on_each_member's_sign": {"agree": 3, "disagree": 0}, "on_each_pair's_order": {"agree": 3, "disagree": 0}, "mean_difference": -0.00667, "mean_absolute_difference_as_percent_of_the_mean_size": 0.0, "mean_absolute_difference_in_changes_between_members_as_percent_of_their_mean_size": 7.1}, "PBEsol against r²SCAN": {"on_each_member's_sign": {"agree": 3, "disagree": 0}, "on_each_pair's_order": {"agree": 3, "disagree": 0}, "mean_difference": -0.04, "mean_absolute_difference_as_percent_of_the_mean_size": 0.0, "mean_absolute_difference_in_changes_between_members_as_percent_of_their_mean_size": 8.6}}}, {"quantity": "shift from the substrate's own line, of a surface atom that the species has changed, in eV", "methods_and_checks": ["Plane-wave PAW DFT in VASP 6.6.1, as the difference of total energies with and without a core hole, corrected on a surface for the hole's periodic images. Each functional takes the same structure, which r²SCAN+rVV10 in our DFT code relaxed, mostly from a learned potential's proposal. Each element's binding energies are tied to one measured line, so the functionals' agreement on their size shows little, and it's their changes between members that test them. The runs have a frozen core, and on our test molecules r²SCAN's 2p shifts of Al, Si, P and S were on average 6 to 7% larger than all-electron PySCF's, by up to 0.6 eV, and some metals' were off by as large a share or more. A small shift whose initial- and final-state parts nearly cancel can be off by a larger one. A member with unlike atoms of an element gives the sort that its note names. Unless the quantity names an element, that atom can be of another element from one member to the next, as the one that binds comes first. Outside metals each face has its own zero, its vacuum level, so a change of binding energy between faces includes that of their potentials, and spectra wouldn't show it as it stands. Members can differ in their site and coverage, and their own records have the known errors."], "members": [{"member": "GaCl3", "note": "4f7/2 of surface Ir bonded to 9 Ir, and to Cl of the species; its sort is unchecked against measurements", "r²SCAN": -0.37, "RPBE": -0.36, "PBEsol": -0.35}, {"member": "GaMe3", "note": "4f7/2 of surface Ir bonded to 9 Ir, and to C of the species; its sort is unchecked against measurements", "r²SCAN": -0.44, "RPBE": -0.42, "PBEsol": -0.42}, {"member": "GaEt3", "note": "4f7/2 of surface Ir bonded to 9 Ir, and to C of the species; its sort is unchecked against measurements", "r²SCAN": -0.5, "RPBE": -0.47, "PBEsol": -0.47}], "agreement": {"margin": 0.1, "all methods": {"on_each_member's_sign": {"agree": 3, "disagree": 0}, "on_each_pair's_order": {"agree": 1, "disagree": 0, "too_close_to_tell": 2}}, "RPBE against r²SCAN": {"on_each_member's_sign": {"agree": 3, "disagree": 0}, "on_each_pair's_order": {"agree": 1, "disagree": 0, "too_close_to_tell": 2}, "mean_difference": 0.02, "mean_absolute_difference_as_percent_of_the_mean_size": 4.6, "mean_absolute_difference_in_changes_between_members_as_percent_of_their_mean_size": null}, "PBEsol against r²SCAN": {"on_each_member's_sign": {"agree": 3, "disagree": 0}, "on_each_pair's_order": {"agree": 1, "disagree": 0, "too_close_to_tell": 2}, "mean_difference": 0.0233, "mean_absolute_difference_as_percent_of_the_mean_size": 5.3, "mean_absolute_difference_in_changes_between_members_as_percent_of_their_mean_size": null}}}, {"quantity": "shift of the named atom's line from the free molecule's, in eV", "methods_and_checks": ["Plane-wave PAW DFT in VASP 6.6.1, as the difference of total energies with and without a core hole, corrected on a surface for the hole's periodic images. Each functional takes the same structure, which r²SCAN+rVV10 in our DFT code relaxed, mostly from a learned potential's proposal. Each element's binding energies are tied to one measured line, so the functionals' agreement on their size shows little, and it's their changes between members that test them. The runs have a frozen core, and on our test molecules r²SCAN's 2p shifts of Al, Si, P and S were on average 6 to 7% larger than all-electron PySCF's, by up to 0.6 eV, and some metals' were off by as large a share or more. A small shift whose initial- and final-state parts nearly cancel can be off by a larger one. A member with unlike atoms of an element gives the sort that its note names. Unless the quantity names an element, that atom can be of another element from one member to the next, as the one that binds comes first. Outside metals each face has its own zero, its vacuum level, so a change of binding energy between faces includes that of their potentials, and spectra wouldn't show it as it stands. Members can differ in their site and coverage, and their own records have the known errors."], "members": [{"member": "GaMe3", "note": "2p3/2 of Ga in CH3Ga, bonded to C, and to 3 Ir of the surface; counted from free GaMe3's Ga bonded to 3 C; its sort is unchecked against measurements", "r²SCAN": -1.03, "RPBE": -1.11, "PBEsol": -0.94}, {"member": "GaEt3", "note": "2p3/2 of Ga in C2H5Ga, bonded to C, and to O and 2 Ir of the surface; counted from free GaEt3's Ga bonded to 3 C; its sort is unchecked against measurements", "r²SCAN": -0.97, "RPBE": -1.05, "PBEsol": -0.87}], "agreement": {"margin": 0.1, "all methods": {"on_each_member's_sign": {"agree": 2, "disagree": 0}, "on_each_pair's_order": {"agree": 0, "disagree": 0, "too_close_to_tell": 1}}, "RPBE against r²SCAN": {"on_each_member's_sign": {"agree": 2, "disagree": 0}, "on_each_pair's_order": {"agree": 0, "disagree": 0, "too_close_to_tell": 1}, "mean_difference": -0.08, "mean_absolute_difference_as_percent_of_the_mean_size": 8.0, "mean_absolute_difference_in_changes_between_members_as_percent_of_their_mean_size": null}, "PBEsol against r²SCAN": {"on_each_member's_sign": {"agree": 2, "disagree": 0}, "on_each_pair's_order": {"agree": 0, "disagree": 0, "too_close_to_tell": 1}, "mean_difference": 0.095, "mean_absolute_difference_as_percent_of_the_mean_size": 9.5, "mean_absolute_difference_in_changes_between_members_as_percent_of_their_mean_size": null}}}, {"quantity": "C 1s binding energy from the Fermi level, in eV", "methods_and_checks": ["Plane-wave PAW DFT in VASP 6.6.1, as the difference of total energies with and without a core hole, corrected on a surface for the hole's periodic images. Each functional takes the same structure, which r²SCAN+rVV10 in our DFT code relaxed, mostly from a learned potential's proposal. Each element's binding energies are tied to one measured line, so the functionals' agreement on their size shows little, and it's their changes between members that test them. The runs have a frozen core, and on our test molecules r²SCAN's 2p shifts of Al, Si, P and S were on average 6 to 7% larger than all-electron PySCF's, by up to 0.6 eV, and some metals' were off by as large a share or more. A small shift whose initial- and final-state parts nearly cancel can be off by a larger one. A member with unlike atoms of an element gives the sort that its note names. Unless the quantity names an element, that atom can be of another element from one member to the next, as the one that binds comes first. Outside metals each face has its own zero, its vacuum level, so a change of binding energy between faces includes that of their potentials, and spectra wouldn't show it as it stands. Members can differ in their site and coverage, and their own records have the known errors."], "members": [{"member": "GaMe3", "note": "1s of C in CH3, bonded to 3 H, and to Ir of the surface; its sort is unchecked against measurements", "r²SCAN": 282.62, "RPBE": 282.76, "PBEsol": 282.79}, {"member": "GaEt3", "note": "1s of C in C2H5, bonded to 2 H and C, and to Ir of the surface; its sort is unchecked against measurements", "r²SCAN": 282.67, "RPBE": 282.8, "PBEsol": 282.87}], "agreement": {"margin": 0.1, "all methods": {"on_each_member's_sign": {"agree": 2, "disagree": 0}, "on_each_pair's_order": {"agree": 0, "disagree": 0, "too_close_to_tell": 1}}, "RPBE against r²SCAN": {"on_each_member's_sign": {"agree": 2, "disagree": 0}, "on_each_pair's_order": {"agree": 0, "disagree": 0, "too_close_to_tell": 1}, "mean_difference": 0.135, "mean_absolute_difference_as_percent_of_the_mean_size": 0.0, "mean_absolute_difference_in_changes_between_members_as_percent_of_their_mean_size": null}, "PBEsol against r²SCAN": {"on_each_member's_sign": {"agree": 2, "disagree": 0}, "on_each_pair's_order": {"agree": 0, "disagree": 0, "too_close_to_tell": 1}, "mean_difference": 0.185, "mean_absolute_difference_as_percent_of_the_mean_size": 0.1, "mean_absolute_difference_in_changes_between_members_as_percent_of_their_mean_size": null}}}]}